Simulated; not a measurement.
{"formula": "Pb2CoTeO6", "space_group": "R-3", "property": "Bader charges", "method": {"name": "r²SCAN+U (U = 2.3 eV on Co), with Bader's analysis of the density", "program": "our DFT code", "known_error": "In our tests on over 100 crystals, our DFT code's and VASP's mean charges of an element differed by 0.01 e in the median, and by about 0.3 e at most, in perchlorates, where our DFT code's match a calculation with all the electrons."}, "notes": ["A Bader charge is not an oxidation state: in a salt it's usually smaller, and in an alloy it also counts how the atoms share the space.", "Our own script averages the atoms' charges, and gives any maximum of the density on a bond between two like atoms of a non-metal or metalloid to those atoms.", "The values leave out spin–orbit coupling.", "The remaining notes are on the crystal's structure and ground state.", "In our tests on oxides, the gap in r²SCAN with a U missed measured ones by 0.5 eV on average, and was about as often too wide as too narrow.", "r²SCAN+U can choose the wrong magnetic order, or give one to a crystal that really has none."], "caution": "The crystal's structure or ground state is in some doubt; see the notes after the results.", "structure": {"cell": {"a": 5.706, "c": 13.754}, "sites": [["Pb", "6c", 0, 0, 0.2529], ["Co", "3a", 0, 0, 0], ["Te", "3b", 0, 0, 0.5], ["O", "18f", 0.0192, 0.4615, 0.2481]], "relaxed_in": "r²SCAN+U (U = 2.3 eV on Co)", "starting_structure": "a calculated one from the Materials Project"}, "values": {"mean_charges_e": {"Pb": 1.45, "Co": 1.48, "Te": 3.4, "O": -1.3}, "mean_basin_volumes_Å3": {"Pb": 19.2, "Co": 9.0, "Te": 8.3, "O": 12.3}}, "ground_state": {"method": "r²SCAN+U", "program": "our DFT code", "energy_above_hull_meV_per_atom": 28, "magnetic_order": "antiferromagnetic"}, "notes_on_the_results": {"notes": ["The remaining notes are on the crystal's structure and ground state.", "In its magnetic order, a distortion shifts atoms by up to 0.01 Å, which is averaged out in the structure that is given."]}, "run_times": {"this_property": ["Our DFT code, r²SCAN+U single point with Bader charges (20 atoms, 162 k-points, spin-polarised): 71 s on 16 vCPUs (AMD EPYC)."]}}